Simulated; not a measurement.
{"step": "Si2Cl6* → 2 SiCl3*", "covered_by": "(Cp)*, 3 in the cell, or 1.9 a nm²", "abbreviations": {"Cp": "cyclopentadienyl, C5H5"}, "face": "CoSi(100)", "about": "Part of a network of reactions for the thermal atomic layer deposition of CoSi on itself. The slab was cut from the crystal at rev-vdW-DF2's lattice (a = 4.419 Å), and is 7.5 Å thick, with its lowest 50% of atoms held and Co and Si outermost. In rev-vdW-DF2 it had the lowest surface energy, by only 1 to 3%, of 29 endings of 6 low-index faces that aren't polar, each in its smallest cell, at chemical potentials midway between those of the film's equilibria with its two neighbouring solids. In rev-vdW-DF2's tests of this slab with Cl, CO and an adatom, a finer k-mesh than the energies' moved an energy of adsorption by up to 0.008 eV (0.5%), a wider cell (where the site was the same) by 0.005 eV (0.3%), and more held layers by 0.01 eV (0.7%), where the percentages are of those energies' mean size. The clean slab has no moment in rev-vdW-DF2, but r²SCAN+rVV10 has a magnetic state that is 20 meV an atom lower, which isn't used.", "method": "Plane-wave PAW DFT in our DFT code. rev-vdW-DF2 made the structures and vibrations, from starts that learned potentials proposed, and r²SCAN+rVV10, optB88-vdW and RPBE are single points on those structures. optB88-vdW is close kin to rev-vdW-DF2, so their agreement shows little. RPBE has no dispersion, so it binds large fragments too weakly, to the slab and to each other. A star marks what is adsorbed. Energies are electronic, with no zero-point energy unless they say so. PET-MAD ran with D3 dispersion. The slab is Co64Si64, with its lowest 64 atoms held, in a cell of 1.56 nm² by 25 Å, with a dipole correction. Its k-mesh is 2×2 shifted for structures and 2×2 shifted for energies, which are extrapolated from a Gaussian smearing of 0.2 eV. Each energy had a search for lower electronic states. rev-vdW-DF2's also tested for a magnet, and the other methods have spin only where it found one. In a bond or a structure the slab's atoms are marked (s) and the layer's (l), and z is from the slab's highest atom under the layer alone. Atoms count as bonded within 1.22 times the sum of their covalent radii plus 0.1 Å, and hollows of different stacking aren't told apart. Wavenumbers are with the slab held still, so by the reduced mass the stretch of a bond to one of its atoms is too low, by up to about half where that atom is much the lighter. The layer is held still too, so the stretch of a heavy atom's bond to one of its light atoms can be several times too low. The layer's copies are spectators, and whatever the equation names is added to them. Every structure has that same count, which stay whole on the slab but are arranged anew, and its energy is taken against the layer alone, as its own search arranged it, which needn't be the lowest way. What is added can squeeze the spectators into the rest of a small cell, which can cost more than on a wide face at this coverage. Only a metal atom that is added, bare or in a complex, may bond to spectators, and not if one of its ligands is their like. Any other bond to one counts as another species, and so as another step. Whether such a layer would form, or last at a process's temperature, isn't tested here. Each reactant and product is at its lowest found, in a cell of its own with the whole layer. But Si2Cl6* was sought by landing the free molecule, so a lower form may lie behind a barrier. A path may pass through such a form, and the values still count from the given one.", "the_layer_alone_in_rev-vdW-DF2": {"copies_by_their_bonds": {"C to 1 Co (×2); C to 1 Si": 3}}, "search": "The learned potential PET-MAD began 18 scans and 40 guesses with the bonds half made, tried tops in 112 further arrangements of the spectators, and refined the lowest. Another search began from a low pose of Si2Cl6* that DFT had relaxed, and DFT also tried pulling that apart. DFT tried only the lowest few paths, and a lower one may exist. Moves between sites, of the spectators too, are taken to be faster than the step.", "known_errors": ["Against 15 barriers of small molecules on Ru, Rh, Ir and NiAl, derived from measurements (three are those of functionals that match molecular beams, one of them RPBE), the mean absolute error was 0.41 eV (46% of the mean size) in rev-vdW-DF2, 0.50 (55%) in r²SCAN+rVV10, 0.35 (39%) in optB88-vdW and 0.16 (18%) in RPBE. On average rev-vdW-DF2 put the 7 from the gas 0.56 eV (77%) too low, the 5 splittings on the surface 0.29 eV (31%) too low and the 3 recombinations 0.28 eV (22%) too high. In rev-vdW-DF2, 29 differences between them of over 0.2 eV (0.87 on average) were 58% off, and 86% had the right sign. So rev-vdW-DF2 missed our pass mark (0.2 eV and 25%, with differences under 50% off and 85% right in sign). RPBE met it. Trends between faces are barely tested. No measured case had a halogen, a precursor or a large ligand, or was on Mo or a silicide.", "That check is of clean faces. Among spectators only two values were checked, water's binding among O on Ru and CO's barrier to burning among O on Rh (with 0.44 of a layer, against the measured 0.5), and the mean absolute error was 0.18 eV (20% of the mean size) in rev-vdW-DF2, 0.33 (37%) in r²SCAN+rVV10, 0.18 (21%) in optB88-vdW and 0.27 (30%) in RPBE. These are too few for a pass.", "A lower arrangement may exist. A fragment that is no step's reactant has seldom had such a start.", "Of 161 random states and tops on covered faces, a search twice as long from another seed found one lower by over 0.1 eV for 29 (18%), by 1.12 eV at most, and only a higher one for 25. It found one for 1 of the 2 that had none.", "In 14 random cases with no spin in the narrower cells, VASP's r²SCAN+rVV10 gave the saddles' heights over their two ends within 0.008 eV of this program's on average (1.0% of their mean size), and 0.04 eV at worst."], "outcome": "The top is a saddle that was converged on DFT's forces, with a negative curvature along its mode. DFT relaxations from its two sides gave the structures before and after it. Those could stop at 0.05 eV/Å, so either may be a shelf and no true minimum.", "top_above_the_reactants_eV": {"covered": {"rev-vdW-DF2": 1.43, "r²SCAN+rVV10": 1.51, "optB88-vdW": 1.46, "RPBE": 2.09, "range": "0.66 eV, 41% of their mean size (0.08 eV without RPBE)"}}, "top_above_the_free_molecule_eV": {"covered": {"rev-vdW-DF2": -0.49, "r²SCAN+rVV10": -0.47, "optB88-vdW": -0.6, "RPBE": 2.22, "range": "2.82 eV, 298% of their mean size (0.13 eV without RPBE)", "signs": "differ, but only by RPBE's"}, "clean": {"rev-vdW-DF2": -1.5, "r²SCAN+rVV10": -1.51, "optB88-vdW": -1.47, "RPBE": 0.61}}, "rise_of_the_top_from_the_clean_face_eV": {"rev-vdW-DF2": 1.01, "r²SCAN+rVV10": 1.04, "optB88-vdW": 0.87, "RPBE": 1.62, "range": "0.75 eV, 66% of their mean size (0.17 eV without RPBE)", "signs": "agree"}, "entrance": "PET-MAD pressed the molecule through the layer onto the slab and lifted it off in several ways, and DFT relaxed only the highest point of the lowest one or two, with the height of its centre held and springs that keep its bonds from stretching far, which can raise it. A point whose layer then moved by over 0.8 Å is passed over, so the easiest way in may be lower. It lay 3.8 Å from the slab, and at -0.41 eV against the free molecule in rev-vdW-DF2. So no clear barrier over the gas was seen, but the potential may hide one further in. The layer moved by up to 0.3 Å in that relaxation, so a point further in may lie higher.", "rates": {"about": "By transition-state theory, at kT/h over the highest in free energy of the top and the two sides, with no tunnelling, diffusion or count of equivalent paths. Where two fragments meet, a constant is per site, and is to be multiplied by both coverages. The adsorbate's atoms vibrate harmonically on a rigid slab, with imaginary modes and those under 50 cm⁻¹ raised to that, which understates the entropy of what is loosely bound. They leave out the layer's own vibrations and the entropy of its arrangements. The products apart have no energy here, so no rise to them is counted.", "°C": [200, 300, 400], "forward": {"rev-vdW-DF2_zero_point_change_to_the_top_eV": -0.04, "rev-vdW-DF2_prefactor_over_the_top_at_300_°C_per_s": "3.6e+12", "log10_rate_constant_per_s": {"rev-vdW-DF2": [-2.3, 0.3, 2.2], "r²SCAN+rVV10": [-3.2, -0.4, 1.6], "optB88-vdW": [-2.7, 0.0, 1.9], "RPBE": [-9.3, -5.5, -2.8], "range": [7.0, 5.8, 5.0], "range_without_RPBE": [0.9, 0.7, 0.6]}}, "from_the_gas": {"about": "Of an ideal gas that is trapped at every collision, and then either leaves or takes this step, on 15 sites a nm². It assumes a free way to where the path begins, which may be a ready hole in the layer, so the real chance may be orders of magnitude lower.", "collisions_per_site_and_s_at_10_Pa": [4900.0, 4500.0, 4100.0], "log10_chance_per_collision_if_the_way_in_is_free": {"rev-vdW-DF2": [-0.4, -1.0, -1.5], "r²SCAN+rVV10": [-0.6, -1.2, -1.6], "optB88-vdW": [-0.1, -0.3, -0.8], "RPBE": [-29.2, -24.9, -21.8], "range": [29.1, 24.6, 21.0], "range_without_RPBE": [0.5, 0.9, 0.8]}}}, "in_rev-vdW-DF2": {"apart": {"Si2Cl6*": "Si to 1 Co; Cl to 1 Co (×2)"}, "along_the_path": {"before": {"eV_against_the_top_on_the_structures_mesh": -0.78, "parting_Si2–Si5_Å": 2.4, "bonded": "Si to 1 Si; Cl to 1 Co (×2)"}, "top": {"eV_against_the_top_on_the_structures_mesh": 0.0, "parting_Si2–Si5_Å": 3.31, "bonded": "Si to 1 Si (×2); Cl to 1 Co (×4)"}, "after": {"eV_against_the_top_on_the_structures_mesh": -0.21, "parting_Si2–Si5_Å": 4.0, "bonded": "Si to 1 Si (×2); Cl to 1 Co (×4)"}}, "at_the_top": {"bonds_to_the_slab_Å": {"Si2–Si(s)": [2.39], "Cl3–Co(s)": [2.31], "Cl4–Co(s)": [2.35], "Si5–Si(s)": [2.56], "Cl7–Co(s)": [2.36], "Cl8–Co(s)": [2.4]}, "own_bonds_Å": {"Cl1–Si2": 2.1, "Si2–Cl3": 2.33, "Si2–Cl4": 2.29, "Si5–Cl6": 2.12, "Si5–Cl7": 2.2, "Si5–Cl8": 2.21}, "bader_charge_e": -0.99, "bader_charges_e": {"Cl1": -0.7, "Si2": 1.38, "Cl3": -0.6, "Cl4": -0.62, "Si5": 1.57, "Cl6": -0.71, "Cl7": -0.66, "Cl8": -0.66}, "work_function_eV": {"the_layer_alone": 4.33, "with_it": 4.84}, "wavenumbers_cm-1": "129i 56 65 69 72 76 95 99 109 131 145 154 159 169 173 183 187 217 288 308 363 387 456 486", "to_the_nearest_spectators_Å": ["Cl8–H(l) 2.36", "Cl7–H(l) 2.40", "Cl8–H(l) 2.68"], "structure_Å": "Cl1 0.00 0.00 3.95; Si2 0.83 0.80 2.20; Cl3 2.91 -0.25 2.18; Cl4 -0.10 2.89 2.17; Si5 3.18 3.14 2.30; Cl6 2.88 2.81 4.38; Cl7 2.91 5.32 2.24; Cl8 5.37 2.96 2.24; Si(s) 0.43 0.38 -0.12; Co(s) 2.63 -0.65 -0.08; Co(s) -0.55 2.57 -0.11; Si(s) 3.50 3.41 -0.22; Co(s) 2.64 5.57 -0.09; Co(s) 5.65 2.54 -0.11; H(l) 7.53 2.30 2.94; H(l) 2.11 7.43 3.06; H(l) 5.85 5.60 2.22"}}, "notes": ["Some of the clean face's values are from a cell of another width.", "In RPBE the reactant lies above the free molecule at this structure, so barriers and rates from that state mean little there."], "run_times": ["a search for a fragment's layers with the learned potential PET-MAD (228 atoms): 5,561 s on 16 vCPUs (AMD EPYC).", "anneals by molecular dynamics, and relaxations with a learned potential, and not DFT (158 atoms): 165 s on one shared H100.", "relaxations with a learned potential, and not DFT (158 atoms): 2 s on one shared H100.", "rev-vdW-DF2 relaxation of a slab in our DFT code, 4 runs (158 atoms): 248 to 273 s each on 16 vCPUs (AMD EPYC).", "rev-vdW-DF2 single point on a slab in our DFT code, with a search for lower electronic states, 3 runs (158 to 166 atoms): 77 to 6,107 s each on 16 vCPUs (AMD EPYC, Intel Xeon).", "a search for a fragment's poses with the learned potential PET-MAD (136 atoms): 1,127 s on 16 vCPUs (AMD EPYC).", "a search for a step's saddles with the learned potential PET-MAD, 3 runs (136 to 166 atoms): 1,781 to 5,731 s each on 16 vCPUs (AMD EPYC, Intel Xeon).", "a search for a fragment's poses among spectators with the learned potential PET-MAD (166 atoms): 2,504 s on 16 vCPUs (Intel Xeon).", "rev-vdW-DF2 search for a saddle and its ends in our DFT code, with the learned potential PET-MAD choosing the steps, 3 runs (166 atoms): 958 to 3,900 s each on 16 vCPUs (AMD EPYC, Intel Xeon).", "r²SCAN+rVV10 single point on a slab in our DFT code, with a search for lower electronic states, 2 runs (158 to 166 atoms): 296 to 340 s each on 16 vCPUs (AMD EPYC, Intel Xeon).", "optB88-vdW single point on a slab in our DFT code, with a search for lower electronic states, 2 runs (158 to 166 atoms): 62 to 69 s each on 16 vCPUs (AMD EPYC).", "RPBE single point on a slab in our DFT code, with a search for lower electronic states, 2 runs (158 to 166 atoms): 49 to 71 s each on 16 vCPUs (AMD EPYC, Intel Xeon).", "rev-vdW-DF2 force constants of an adsorbate by finite differences in our DFT code, 2 runs (166 atoms): 2,055 to 2,099 s each on 16 vCPUs (Intel Xeon)."]}